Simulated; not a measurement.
{"property": "capture of carriers at a defect's level", "host": "zinc-blende CdTe", "formula": "CdTe", "space_group": "F-43m", "defect": "Ir on a site of Cd", "symbol": "Ir_Cd", "level": "(+1/0)", "series": ["Capture at the levels of Ir_Cd in zinc-blende CdTe", "Capture at the (+1/0) level of Ir_Cd in zinc-blende CdTe, alone and with a neighbouring defect", "Capture at the (+1/0) level of defects on a site of Cd in zinc-blende CdTe", "Capture at the (+1/0) level of Ir on a cation's site, in several hosts"], "method": "Every value is calculated by DFT, and not measured, in our plane-wave PAW DFT code. Each is under its method's name: the screened hybrid HSE06; DD-r²SCAN, which is r²SCAN with a share of 1/ε∞ = 0.133 of unscreened exact exchange; the middle-range hybrid HISS; or plain r²SCAN, whose gap is too narrow. The cell has 216 sites, on r²SCAN's lattice, with one mean-value k-point and smooth cutoffs centred on 330 eV (HSE06 and HISS) and 570 eV (DD-r²SCAN and r²SCAN). The defect's runs and the band edges take large frozen cores for Cd and Te. Each charge's start came from a search of many sites, shapes and spins in r²SCAN and HSE06. HSE06 relaxed those starts. To find two states that a downhill path joins, one charge's structure is then given the other charge and relaxed. Each method relaxed both states at those spins, and followed each along the line through the minima, with closed shells kept unpolarised. Lower electronic states were searched for at both minima's structures, and not at the other points. The points take a looser SCF tolerance than the default, which moved a test's energy by under 0.2 meV. Where the carrier leaves its orbital on the defect, the difference of the two curves is extended as a straight line. Levels have Kumagai and Oba's correction (Phys. Rev. B 89, 195205), and count from that method's own band edges. The ions beyond the cell are added, as a second vibration that a point charge displaces, to the relaxation energies, Huang–Rhys factors, light, barriers and cross-sections. Cross-sections follow Alkauskas, Yan and Van de Walle (Phys. Rev. B 90, 075202), on each method's anharmonic curves. All take HSE06's electron–phonon coupling with the bands within 26 meV of the edge, uncorrected for the cell's charge, and a point charge's Sommerfeld factor at HSE06's harmonic mean mass. That analysis is by our own code. There is no spin–orbit coupling, dispersion term, vibrational entropy or narrowing of the gap by vibrations.", "lab_check": {"result": "This kind missed most of the marks that were set before it was compared with measurements. Only its levels passed. The figures are HSE06's, mostly for Si, Ge and GaN, and no gate oxide or silicon nitride was checked.", "levels": "Passed in HSE06 and DD-r²SCAN, and missed in the other two. 55 of 57 were found, and missed by 0.13 eV on average (10% of the gap), and by up to 0.67. DD-r²SCAN's missed by 0.13, HISS's by 0.18 and r²SCAN's by 0.28. Differences within a host missed by 0.14 eV, which is 90% of their mean size, though those over 0.2 eV had the right sign in 93% of pairs. The only three in oxides (Ga₂O₃ and ZnO) were all about 0.4 eV too shallow (34 to 71% of their depth). HSE06's gaps of GaN and AlN are 8% too narrow, and the other hybrids' 5 to 16% too wide. Oxides' gaps may be further off.", "relaxation_energies": "Missed. 20 were too large by 0.17 eV on average (53% of the measured mean), as an offset and not a factor, and the other hybrids' were larger still. In GaN about 0.07 eV of that comes from how the measured ones are defined. Changes within a host were good to 28%, and those over 0.1 eV had the right sign in 96% of pairs. Ten phonon energies were 37% too low, largely as they leave out the ions beyond the cell.", "light": "Missed. All 16 energies were too low, by 0.45 eV on average (17%; DD-r²SCAN's missed by 12% and HISS's by 11%) and by up to 1.3 in ZnO, though changes over 0.2 eV within a host all had the right sign. Ten widths in GaN were within 11% on average, but their order was unreliable.", "cross_sections": "Missed badly. 30 of 44 got a value. The 16 that release under three times their relaxation energy were off by a median factor of 10, and by up to 10⁵. The other 14 were off by a median factor of about 6,000, and by up to 10¹⁰ or more, nearly all too low, as were all 7 at attractive centres.", "barriers": "Missed. The cross-sections' own had a value for only 11, which missed by 0.02 eV on average, or as much as their size. Of the 16 classical barriers on the curves, 8 were under 0.1 eV, and the rest were 0.12 to 2.3 eV. So a high barrier or a small cross-section here doesn't show that the real capture is slow."}, "known_error": "A random sample, of 69 levels of 25 defects, was repeated in HSE06 in a cell about twice as large, at one k-point. In gaps over 2 eV the levels moved by 0.3% of the gap on average, the relaxation energies by 1.5% of their mean and the barriers by 5% of theirs. In narrower gaps those were 1.3%, 7% and 27%, the last mostly in a few cases. Cross-sections typically moved under twofold, but at worst by over 10⁵ (in Ge). By the later, fuller set of those repeats, about one in nine distances between the minima, and one in seven Huang–Rhys factors, moved by 10% or more. Searching 26 crossings in all coordinates changed their barriers by about 20% of their mean, and lowered 5 by over 0.1 eV. In a small cell, VASP's HSE06 repeated 172 sums of the two relaxation energies to 0.3% of their mean in the wider gaps, and to 0.5% in the narrower. In one more it ended in another electronic state, and was 55% higher. A barrier that rests on an extended curve is rough. Searching 47 defects again, with three times the random moves, found a state that was over 0.1 eV lower at 5 of their 154 stable charges (3%), all in oxides.", "definitions": "Q is the mass-weighted distance along the straight line from the higher charge's minimum (x = 0) to the lower's (x = 1). A charge's relaxation energy is its energy at the other's structure above its own minimum. Its phonon energy is from the cell's curvature along Q about that minimum, and its Huang–Rhys factor counts the phonons in its relaxation. A barrier on the curves is the least classical energy at which the two states meet, with the carrier at its band's edge. Tunnelling or a crossing off the line can make a real activation energy far lower, and a repulsive centre's field adds to it. Marcus's is (released − λ)²/4λ, for the mean relaxation energy λ, where the two are within twofold. A capture is inverted if it releases more than the final charge's relaxation energy. Light's energies are vertical ones, between the level and that band's edge. They're given where they lie in the gap and both charges keep the carrier on the defect, and don't show that it glows. A width is at half height, for a Gaussian. It takes one vibration along the line for all those in the cell, and so is narrower than they would give wherever soft and stiff ones both take part. A cross-section is for direct capture by many phonons alone, into one final structure, and is the coefficient over √(3kT/m), with the density-of-states mass. It leaves out capture through excited or hydrogen-like states, other vibrations, Auger capture and light, so a real one can be far larger. The carrier is taken to be in its band, though many oxides trap holes by themselves. A host's atom between the sites, with an empty site beside it, has sometimes just swung aside by about 1 Å, with its bonds whole. A small v is a vacancy.", "notes_with_values_in_HSE06_unless_they_name_another_method": ["Some of these results are doubtful; see the notes after them."], "band_gap_eV": {"HSE06": 1.51, "DD-r²SCAN": 1.8, "HISS": 1.85, "r²SCAN": 1.17}, "level_above_valence_band_eV": {"HSE06": 0.4, "DD-r²SCAN": 0.47, "HISS": 0.33, "r²SCAN": 0.3}, "distance_between_the_minima_u½Å": {"HSE06": 5.61, "DD-r²SCAN": 5.69, "HISS": 5.7, "r²SCAN": 5.16}, "longest_move_of_an_atom_Å": {"HSE06": 0.15, "DD-r²SCAN": 0.15, "HISS": 0.16, "r²SCAN": 0.14}, "part_of_each_relaxation_energy_from_ions_beyond_the_cell_eV": 0.04, "states": [{"charge": 1, "net_spin_μB": 2, "structure_in_HSE06": "One Ir lies on a 4-fold site of Cd, with 4 Te at 2.59 to 2.61 Å.", "relaxation_energy_eV": {"HSE06": 0.23, "DD-r²SCAN": 0.23, "HISS": 0.27, "r²SCAN": 0.17}, "phonon_energy_meV": {"HSE06": 7, "DD-r²SCAN": 7, "HISS": 8, "r²SCAN": 7}, "Huang_Rhys_factor": {"HSE06": 28.0, "DD-r²SCAN": 28.0, "HISS": 30.0, "r²SCAN": 21.0}}, {"charge": 0, "net_spin_μB": 3, "structure_in_HSE06": "One Ir lies on a 4-fold site of Cd, with 4 Te at 2.65 Å.", "relaxation_energy_eV": {"HSE06": 0.27, "DD-r²SCAN": 0.27, "HISS": 0.32, "r²SCAN": 0.21}, "phonon_energy_meV": {"HSE06": 8, "DD-r²SCAN": 8, "HISS": 9, "r²SCAN": 7}, "Huang_Rhys_factor": {"HSE06": 31.0, "DD-r²SCAN": 32.0, "HISS": 35.0, "r²SCAN": 25.0}}], "electron_capture": {"reaction": "Ir_Cd(+1) + e⁻ → Ir_Cd(0)", "centre": "attractive", "energy_released_eV": {"HSE06": 1.12, "DD-r²SCAN": 1.33, "HISS": 1.52, "r²SCAN": 0.87}, "barrier_on_the_curves_eV": {"HSE06": 0.59, "DD-r²SCAN": 0.92, "HISS": 1.03, "r²SCAN": 0.44}, "Marcus's_barrier_eV": {"HSE06": 0.75, "DD-r²SCAN": 1.18, "HISS": 1.28, "r²SCAN": 0.61}, "emitted_light_eV": {"HSE06": 0.85, "DD-r²SCAN": 1.06, "HISS": 1.2, "r²SCAN": 0.66}, "its_width_at_0_K_eV": {"HSE06": 0.12, "DD-r²SCAN": 0.12, "HISS": 0.13, "r²SCAN": 0.11}, "absorbed_light_that_frees_the_carrier_eV": {"HSE06": 1.35, "DD-r²SCAN": 1.56, "HISS": 1.79, "r²SCAN": 1.04}, "doubts_on_the_cross_section": "In HSE06 the capture releases over three times its relaxation energy, where one vibration gives far too little, and other routes usually take over. The coupling along the line is very weak, as it is where symmetry forbids it, so other vibrations, or a band just past the edge, may carry the capture. The coupling is that of one of several orbitals of nearly the same energy, so the carrier's own may differ. An attractive centre often captures much faster through its hydrogen-like states.", "direct_multiphonon_cross_section_at_300_K_cm²": {"HSE06": "under 1e-24", "DD-r²SCAN": "under 1e-24", "HISS": "under 1e-24", "r²SCAN": 2.6e-24}, "in_HSE06": {"coupling_eV_per_u½Å": 0.0001, "coupling_taken_at": "Ir_Cd(0)", "Sommerfeld_factor_at_300_K": 4.8}}, "hole_capture": {"reaction": "Ir_Cd(0) + h⁺ → Ir_Cd(+1)", "centre": "neutral", "energy_released_eV": {"HSE06": 0.4, "DD-r²SCAN": 0.47, "HISS": 0.33, "r²SCAN": 0.3}, "barrier_rests_on_an_extended_curve_in": "HSE06, DD-r²SCAN, HISS and r²SCAN", "barrier_on_the_curves_eV": {"HSE06": 0.04, "DD-r²SCAN": 0.1, "HISS": 0.01, "r²SCAN": 0.04}, "Marcus's_barrier_eV": {"HSE06": 0.02, "DD-r²SCAN": 0.05, "HISS": 0.0, "r²SCAN": 0.02}, "emitted_light_eV": {"HSE06": 0.16, "DD-r²SCAN": 0.24, "HISS": 0.06, "r²SCAN": 0.13}, "its_width_at_0_K_eV": {"HSE06": 0.1, "DD-r²SCAN": 0.1, "r²SCAN": 0.09}, "absorbed_light_that_frees_the_carrier_eV": {"HSE06": 0.66, "DD-r²SCAN": 0.74, "HISS": 0.65, "r²SCAN": 0.51}, "direct_multiphonon_cross_section_at_300_K_cm²": {"HSE06": 1.6e-14, "DD-r²SCAN": 2.9e-15, "HISS": 4.2e-14, "r²SCAN": 1.9e-14}, "its_range_among_the_hybrids_in_decades": 1.2, "in_HSE06": {"coupling_eV_per_u½Å": 0.0073, "coupling_taken_at": "Ir_Cd(+1)", "Sommerfeld_factor_at_300_K": 1.0, "coefficient_at_300_K_cm³_per_s": 2.1e-07, "cross_section_cm²": {"150 K": 8.6e-15, "450 K": 1.8e-14}, "its_activation_energy_near_300_K_eV": 0.01}}, "agreement_between_methods": {"the_level_lies": {"in the gap's lower half": "HSE06, DD-r²SCAN, HISS and r²SCAN"}, "the_lower_barrier_on_the_curves_is": {"the hole's": "HSE06, DD-r²SCAN, HISS and r²SCAN"}, "the_electron's_capture_is": {"inverted": "HSE06, DD-r²SCAN, HISS and r²SCAN"}, "the_hole's_capture_is": {"inverted": "HSE06, DD-r²SCAN, HISS and r²SCAN"}, "range_of_λ_among_the_hybrids_as_percent_of_its_mean": 17}, "atoms_in_HSE06": {"orbital_that_takes_the_carrier": "By Löwdin's projections at x = 0.5 and one k-point, which can make like atoms differ, it has 33% on Ir1 (mostly d), 15% on Te1 (mostly p), 11% on Te2 (mostly p), 11% on Te3 (mostly p) and 7% on Te4 (mostly p), and 4% on the half of the atoms that is furthest from the defect.", "bonds_and_near_distances_that_change_most_Å_from_+1_to_0": ["Cd4–Te1 2.933 → 2.859", "Cd3–Te1 2.933 → 2.859", "Cd2–Te3 2.931 → 2.859", "Cd1–Te2 2.931 → 2.859", "Cd5–Te2 2.920 → 2.859", "Cd6–Te3 2.919 → 2.859"], "columns": "atom | place at x = 0, in Å from the defect's middle | move to x = 1, in Å | moments at x = 0 and 1, in μB | Bader charges likewise", "nearest_atoms": ["Ir1 | 0.00 0.00 0.00 | -0.01 -0.01 0.01 | 1.10 1.79 | -0.18 -0.10", "Te1 | -1.38 -1.55 1.55 | -0.15 0.01 -0.01 | 0.12 0.18 | -0.33 -0.43", "Te2 | 1.39 1.54 1.57 | 0.14 -0.01 -0.03 | 0.14 0.18 | -0.35 -0.43", "Te3 | 1.39 -1.57 -1.54 | 0.14 0.03 0.01 | 0.14 0.18 | -0.35 -0.43", "Te4 | -1.42 1.55 -1.55 | -0.12 -0.02 0.02 | 0.15 0.18 | -0.37 -0.43", "Cd1 | 3.18 3.24 -0.01 | 0.05 0.00 0.02 | 0.01 0.02 | 0.62 0.62", "Cd2 | 3.18 0.01 -3.24 | 0.05 -0.02 0.00 | 0.01 0.02 | 0.62 0.62", "Cd3 | -3.19 -3.24 -0.02 | -0.05 0.00 0.02 | 0.01 0.02 | 0.62 0.62", "Cd4 | -3.19 0.02 3.24 | -0.05 -0.02 0.00 | 0.01 0.02 | 0.62 0.62", "Cd5 | 3.19 -0.02 3.25 | 0.04 0.02 -0.01 | 0.01 0.02 | 0.62 0.62", "Cd6 | 3.19 -3.25 0.02 | 0.04 0.01 -0.02 | 0.01 0.02 | 0.62 0.62", "Cd7 | -0.08 3.32 3.33 | 0.07 -0.09 -0.09 | 0.02 0.02 | 0.61 0.62", "Cd8 | 0.07 -3.33 3.33 | -0.08 0.08 -0.08 | 0.02 0.02 | 0.61 0.62"]}, "curves_in_HSE06": {"columns": "x | Q in u½Å | the cell's energy in eV above its own minimum, of Ir_Cd(+1) | of Ir_Cd(0). Brackets mark a point that the curve leaves out, as one charge's electrons are changing their state there or before it, and a dash one that wasn't obtained.", "points": ["-3.72 | -20.89 | 2.574 | –", "-2.68 | -15.06 | 1.386 | (2.768)", "-1.74 | -9.74 | 0.593 | 1.611", "-0.84 | -4.71 | 0.140 | 0.750", "0.00 | 0.00 | 0.000 | 0.227", "0.25 | 1.40 | 0.013 | 0.128", "0.50 | 2.81 | 0.051 | 0.057", "0.75 | 4.21 | 0.113 | 0.014", "1.00 | 5.61 | 0.193 | 0.000", "1.78 | 10.01 | (0.472) | 0.142", "2.60 | 14.61 | – | 0.603", "3.44 | 19.28 | – | 1.401", "4.31 | 24.19 | – | 2.600"]}, "host_crystal": {"primitive_cell_Å": ["3.2787 -3.2787 0.0000", "-3.2787 0.0000 -3.2787", "3.2787 3.2787 0.0000"], "supercell_matrix": [[-3, -6, -3], [-3, 0, 3], [-3, 0, -3]], "nearest_image_Å": 19.7, "means_over_directions_in_r²SCAN": {"optical_permittivity": 7.52, "static_permittivity": 10.7, "mean_longitudinal_optical_phonon_meV": 20}, "masses_of_one_band_and_valley_in_HSE06": {"electron": {"density_of_states": 0.097, "harmonic_mean": 0.097}, "hole": {"density_of_states": 0.79, "harmonic_mean": 0.22}}}, "notes_on_the_results": {"notes_with_values_in_HSE06_unless_they_name_another_method": ["In the search for starts Ir_Cd(+1) had another spin within 0.1 eV, so its spin is undecided."]}, "run_times": ["HSE06 relaxation and search for lower electronic states in our DFT code, 3 runs (216 atoms): 52 to 90 s each on one H100.", "HSE06 in our DFT code: both charges' relaxations, the points of both curves, and the searches for lower electronic states (216 atoms): 689 s on one H100.", "HSE06 relaxation of the perfect supercell, and band edges in the primitive cell, in our DFT code (216 atoms): 21 s on one H100.", "HSE06 electron–phonon couplings with the band edges in our DFT code (216 atoms): 431 s on one H100.", "DD-r²SCAN in our DFT code: both charges' relaxations, the points of both curves, and the searches for lower electronic states (216 atoms): 1,815 s on one H100.", "DD-r²SCAN relaxation of the perfect supercell, and band edges in the primitive cell, in our DFT code (216 atoms): 28 s on one H100.", "HISS in our DFT code: both charges' relaxations, the points of both curves, and the searches for lower electronic states (216 atoms): 949 s on one H100.", "HISS relaxation of the perfect supercell, and band edges in the primitive cell, in our DFT code (216 atoms): 27 s on one H100.", "r²SCAN in our DFT code: both charges' relaxations, the points of both curves, and the searches for lower electronic states (216 atoms): 9,700 s on 32 vCPUs (Intel Xeon 6975P-C).", "r²SCAN relaxation of the perfect supercell, and band edges in the primitive cell, in our DFT code (216 atoms): 150 s on 32 vCPUs (AMD EPYC 9755)."]}